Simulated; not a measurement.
{"formula": "ErCuS2", "space_group": "Pnma", "property": "point defect", "of": {"defect": "Ni on Cu's site"}, "method": {"name": "HSE06 supercell at one k-point, with the atoms held where r²SCAN left them after a search in PBEsol, and corrected for its size", "program": "VASP 6.6.1, with our DFT code for the band gap and the permittivities, and pydefect 0.10.1 for the correction", "known_error": "Twelve levels of V to Ni in five semiconductors, none an oxide or halide, lay 0.2 eV too near the valence band on average and up to 0.75."}, "notes": ["Charges from +3 to −1 were calculated, in a supercell of 64 atoms whose images lie 10.0 Å apart. There, at one mean-value k-point, away from Γ, VASP relaxed 23 defect structures with PBEsol, and then, with r²SCAN, the best at each charge that the defect held. A relaxation stops, often at its first step in the second functional, once it is predicted to gain under 4 meV more in the first or 8 meV in the second, and that gain is counted. One that runs out of steps may have up to 50 meV left. The size correction (after Kumagai and Oba) uses a static permittivity of 13.3 to 16.1 by axis.", "Where Ni has a partly filled d or f shell, its levels are less sure, since its structures and spins come from semilocal functionals, and a hybrid too can misplace such a shell.", "Only the nearest neighbours are listed, so longer bonds may be left out.", "The remaining notes are on the crystal's structure and ground state.", "Er is calculated as trivalent, with its 4f electrons held in the core, so their moment and levels are left out. Its PAW file is pslibrary's, regenerated with an added f projector that was set by agreement with VASP.", "r²SCAN puts Cu's and Ag's filled d levels too high, so such a compound's gap is typically 0.6 to 1.1 eV too narrow, and can close."], "caution": "Some of these results are doubtful; see the notes after them.", "structure": {"cell": {"a": 13.278, "b": 3.911, "c": 6.214}, "sites": [["Er", "4c", 0.1341, 0.25, 0.0003], ["Cu", "4c", 0.4556, 0.25, 0.1215], ["S", "4c", 0.2956, 0.25, 0.2595], ["S", "4c", 0.4603, 0.25, 0.744]], "relaxed_in": "r²SCAN", "starting_structure": "a measured one from the Crystallography Open Database"}, "values": {"host_band_gap_eV": 2.66, "stable_charges": [1, 0, -1], "transition_levels": [{"charges": "+1/0", "above_valence_band_eV": 0.49, "below_conduction_band_eV": 2.17}, {"charges": "0/-1", "above_valence_band_eV": 2.1, "below_conduction_band_eV": 0.56}]}, "ground_state": {"method": "r²SCAN", "program": "our DFT code", "energy_above_hull_meV_per_atom": 0, "magnetic_order_without_4f_moments": "none"}, "notes_on_the_results": {"notes": ["VASP then ran HSE06 on three of the defect's structures and on the perfect cell, with the atoms held. Those are the states that were stable in r²SCAN or might become so, with any other spin that lay lowest in PBEsol but that neither of the two could hold, and the hybrid hasn't tested any other charge. The valence-band top is the perfect cell's highest level, moved by r²SCAN's step from its k-point to the true top, and the gap of 2.7 eV is HSE06's by our DFT code. The 4f electrons of Er are held in the core, so any band edge, level or trapping that they would bring is left out.", "As the Fermi level rises through the gap, the defect's charge goes from +1 to 0, then −1. (+1/0) lies 0.49 eV above the valence-band top and 2.17 eV below the conduction-band bottom. (0/−1) lies 2.10 eV above the valence-band top and 0.56 eV below the conduction-band bottom.", "Counting from the valence-band top, the study from r²SCAN's energies, in the same gap, has (+1/0) at 0.75 eV; (0/−1) at 1.60 eV.", "At a charge of +1, with two unpaired electrons and 81% of the atoms' spin on one Ni, it has 4 S at 2.29 to 2.32 Å and 2 Cu at 2.69 Å, where Cu had 4 S at 2.29 to 2.40 Å and 2 Cu at 2.74 Å. At a charge of 0, with one unpaired electron and 94% of the atoms' spin on one Ni, it has 4 S at 2.31 to 2.36 Å and 2 Cu at 2.69 Å, where Cu had 4 S at 2.29 to 2.40 Å and 2 Cu at 2.74 Å. At a charge of −1, it has 4 S at 2.27 to 2.47 Å and 2 Cu at 2.74 Å, where Cu had 4 S at 2.29 to 2.40 Å and 2 Cu at 2.74 Å, and lies 0.3 Å off the site.", "HSE06 often makes so wide a gap too narrow, by a few tenths of an eV or, in the widest, by over 2 eV, so levels may lie further from one edge or both than is given, and one just inside the true gap may be missed."]}, "run_times": {"this_property": ["Our DFT code, r²SCAN single point (16 atoms, 30 k-points): 10 s on 4 vCPUs (AMD EPYC).", "Our DFT code, HSE06 single point with band energies (16 atoms, 30 k-points, bands at 4 k-points): 2.3 min on 16 vCPUs (AMD EPYC).", "Our DFT code, r²SCAN single point with band energies (16 atoms, 64 k-points, bands at 4 k-points): 19 s on 4 vCPUs (AMD EPYC).", "Our DFT code, r²SCAN DFPT Γ-point phonons, permittivity and Born charges with their ground state (16 atoms, 48 k-points, 384-point k-mesh for the field's response in a reduced basis): 8.5 min on 16 vCPUs (AMD EPYC).", "pydefect, finite-size charge corrections, 27 runs: 1 to 3 s each on 4 vCPUs, summing to 54 s.", "Its runs, timed or not, include those on the perfect crystal, and the semilocal search for the defect's structures."]}}